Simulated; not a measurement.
{"formula": "Ca2Pd3PtAs4", "space_group": "P-4m2", "property": "orbital make-up of the electronic states", "method": {"name": "r²SCAN, with Löwdin's projections of the states", "program": "our DFT code", "known_error": "In our tests on 61 crystals, our DFT code and VASP agreed within 0.05 eV on a centre and 1 point on a share nine times in ten, but another choice of orbitals often changes a share by 10 to 60% of itself, and typically moves a centre by 0.1 eV, or by 0.3 for an early metal's d and 0.7 for a metal's p."}, "notes": ["Our DFT code projects the states on free atoms' orbitals, made orthogonal by Löwdin's method, and our own script averages over energy, so counts and shares are approximate.", "A shell's centre is the mean energy of the middle 80% of its filled states, over all its element's atoms, and its marks are the means around their 10% and 90% points. Its count includes its share of the bonds, so a formally empty shell has one too.", "Energies are from the Fermi level, and states are counted down to −12 eV, or −17 for As 4s and As 4p. A shell may have gaps between its marks, so its centre is a mean and needn't be a level. Weight in a distant band can pull a mark far out, and the centre too.", "Densities of states are of both spins, and are converged to about 5%, except beside narrow peaks and in dips. Those at the Fermi level are averaged over about 0.1 eV, so beside a steep edge they take in its tail.", "The rest of the states lies in shells that aren't named, such as most elements' outer s, or in no orbital, as between the atoms. Most metals' empty p shells aren't projected on, so their neighbours' counts and shares take in part of that weight.", "The empty d shell of Ca is projected on for the shares, and not for the counts.", "The d shell of Ca is wide enough to take in part of the neighbours' states, so its weight at the Fermi level can be too high.", "These states are calculated without spin–orbit coupling, which would split Pt 5d."], "values": {"filled_shells": {"Pd 4d": {"electrons_per_atom": 9.2, "centre_eV": -3.62, "lower_mark_eV": -5.5, "upper_mark_eV": -1.6}, "Pt 5d": {"electrons_per_atom": 9.0, "centre_eV": -3.52, "lower_mark_eV": -5.5, "upper_mark_eV": -1.3}, "As 4s": {"electrons_per_atom": 1.7, "centre_eV": -11.46, "lower_mark_eV": -12.8, "upper_mark_eV": -4.3}, "As 4p": {"electrons_per_atom": 3.8, "centre_eV": -3.93, "lower_mark_eV": -6.2, "upper_mark_eV": -0.7}}, "states_at_the_fermi_level_per_eV_per_atom": 0.41, "mean_states_per_eV_per_atom_in_ranges_from_the_fermi_level": {"−1.5 to 0 eV": 0.54, "−0.3 to 0 eV": 0.51, "0 to 0.3 eV": 0.35, "0 to 1.5 eV": 0.35}, "shares_at_the_fermi_level_percent": {"As 4p": 41, "Pd 4d": 21, "Ca 3d": 13, "Pt 5d": 12, "As 4s": 5, "the rest": 8}, "states_at_the_fermi_level_per_eV_per_atom_of_its_element": {"Ca 3d": 0.27, "Pd 4d": 0.28, "Pt 5d": 0.49, "As 4s": 0.047, "As 4p": 0.43}}, "structure": {"cell": {"a": 4.366, "c": 10.039}, "sites": [["Ca", "2g", 0, 0.5, 0.2497], ["Pd", "1a", 0, 0, 0], ["Pd", "2g", 0, 0.5, 0.626], ["Pt", "1b", 0.5, 0.5, 0], ["As", "1c", 0.5, 0.5, 0.5], ["As", "1d", 0, 0, 0.5], ["As", "2g", 0, 0.5, 0.8679]], "relaxed_in": "r²SCAN", "starting_structure": "a calculated one from the Alexandria database"}, "ground_state": {"method": "r²SCAN", "program": "our DFT code", "energy_above_hull_meV_per_atom": 93, "magnetic_order": "none"}, "notes_on_the_results": {"notes": ["Within 1.5 eV of the Fermi level the density of states, per eV and atom and averaged over about 0.1 eV, is highest (0.61) at −0.55 eV. Within 1.5 eV of the Fermi level it is lowest (0.24) at the upper end of that range."]}, "run_times": {"this_property": ["Our DFT code, r²SCAN single point with density of states, 2 runs (10 atoms, 256 k-points, 1,575-point k-mesh for the density of states): 28 to 30 s each on 16 vCPUs (AMD EPYC).", "Of these, the runs added for the analysis of the shells (methods run: r²SCAN) used 8.0 vCPU-minutes.", "Of these, the runs added for the analysis of the Fermi level (methods run: r²SCAN) used 7.5 vCPU-minutes.", "A calculation may also rest on runs that weren't added for it."]}}